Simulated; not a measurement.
{"formula": "TlAg2InSe4", "space_group": "I-4", "property": "orbital make-up of the electronic states", "method": {"name": "r²SCAN+rVV10, with Löwdin's projections of the states", "program": "our DFT code", "known_error": "In our tests on 61 crystals, our DFT code and VASP agreed within 0.05 eV on a centre and 1 point on a share nine times in ten, but another choice of orbitals often changes a share by 10 to 60% of itself, and typically moves a centre by 0.1 eV, or by 0.3 for an early metal's d and 0.7 for a metal's p."}, "notes": ["Our DFT code projects the states on free atoms' orbitals, made orthogonal by Löwdin's method, and our own script averages over energy, so counts and shares are approximate.", "A shell's centre is the mean energy of the middle 80% of its filled states, over all its element's atoms, and its marks are the means around their 10% and 90% points. Its count includes its share of the bonds, so a formally empty shell has one too.", "Energies are from the Fermi level, and states are counted down to −12 eV, or −17 for Tl 6s, Tl 6p, In 5s, In 5p and Se 4p. A shell may have gaps between its marks, so its centre is a mean and needn't be a level. Weight in a distant band can pull a mark far out, and the centre too.", "Densities of states are of both spins, and are converged to about 5%, except beside narrow peaks and in dips. Those at the Fermi level are averaged over about 0.1 eV, so beside a steep edge they take in its tail.", "The rest of the states lies in shells that aren't named, such as most elements' outer s, or in no orbital, as between the atoms. Most metals' empty p shells aren't projected on, so their neighbours' counts and shares take in part of that weight.", "These states are calculated without spin–orbit coupling, which would split In 5p, Se 4p and Tl 6p.", "The remaining notes are on the crystal's structure and ground state.", "r²SCAN+rVV10 puts Cu's and Ag's filled d levels too high, so such a compound's gap is typically 0.6 to 1.1 eV too narrow, and can close."], "values": {"filled_shells": {"Tl 6s": {"electrons_per_atom": 1.3, "centre_eV": -6.68, "lower_mark_eV": -10.9, "upper_mark_eV": -3.9}, "Tl 6p": {"electrons_per_atom": 1.5, "centre_eV": null, "lower_mark_eV": null, "upper_mark_eV": -1.5}, "Ag 4d": {"electrons_per_atom": 9.8, "centre_eV": -3.39, "lower_mark_eV": -4.3, "upper_mark_eV": -1.5}, "In 5s": {"electrons_per_atom": 1.0, "centre_eV": -6.34, "lower_mark_eV": -12.9, "upper_mark_eV": -3.4}, "In 5p": {"electrons_per_atom": 1.6, "centre_eV": null, "lower_mark_eV": null, "upper_mark_eV": -1.7}, "Se 4p": {"electrons_per_atom": 4.6, "centre_eV": -2.82, "lower_mark_eV": -5.4, "upper_mark_eV": -0.7}}, "states_at_the_fermi_level_per_eV_per_atom": 0.003, "mean_states_per_eV_per_atom_in_ranges_from_the_fermi_level": {"−1.5 to 0 eV": 0.61, "−0.3 to 0 eV": 0.14, "0 to 0.3 eV": 0.001, "0 to 1.5 eV": 0.15}, "shares_at_the_fermi_level_percent": {"Se 4p": 73, "Ag 4d": 23, "the rest": 3}, "states_at_the_fermi_level_per_eV_per_atom_of_its_element": {"Tl 6s": 0.0, "Tl 6p": 0.0, "Ag 4d": 0.003, "In 5s": 0.0, "In 5p": 0.0, "Se 4p": 0.004}}, "structure": {"cell": {"a": 6.13, "c": 11.99}, "sites": [["Tl", "2a", 0, 0, 0], ["Ag", "2b", 0, 0, 0.5], ["Ag", "2c", 0, 0.5, 0.25], ["In", "2d", 0, 0.5, 0.75], ["Se", "8g", 0.2441, 0.2482, 0.6277]], "relaxed_in": "r²SCAN+rVV10", "starting_structure": "a calculated one from the Alexandria database"}, "ground_state": {"method": "r²SCAN+rVV10", "program": "our DFT code", "energy_above_hull_meV_per_atom": 31, "magnetic_order": "none"}, "notes_on_the_results": {"notes": ["Part of Tl 6p lies far down, among the s bands, which pull its lower mark down to −13.4 eV, and can pull its centre too, which comes out at −5.16 eV, so neither is given as a value.", "Part of In 5p lies far down, among the s bands, which pull its lower mark down to −13.2 eV, and can pull its centre too, which comes out at −5.51 eV, so neither is given as a value.", "Within 1.5 eV of the Fermi level the density of states, per eV and atom and averaged over about 0.1 eV, is highest (0.92) at −1.20 eV. Unaveraged, it is under 0.002, as in a gap or a very light band, from about −0.02 to +0.23 eV."]}, "run_times": {"this_property": ["Our DFT code, r²SCAN+rVV10 single point with density of states (8 atoms, 6×6×6 k-mesh, 12×12×12 k-mesh for the density of states): 80 s on 16 vCPUs (Intel Xeon)."]}}